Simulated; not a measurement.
{"formula": "CuScAs2O7", "space_group": "C2", "property": "dielectric response", "method": {"name": "r²SCAN perturbation theory, at 0 K", "program": "dft", "known_error": "In our tests against measurements, in r²SCAN, electronic permittivities under 5, in transition metals' compounds, were typically 10% off (4 crystals), and static ones under 20 were 4% off (85, mostly measured at room temperature)."}, "notes": ["In our tests on crystals that have gaps under 1.5 eV and no Pb or Bi, the electronic permittivity was up to 40% off.", "Our six compounds of Cu had electronic permittivities 15 to 38% too high.", "The indices and the reflectance, at normal incidence, hold well below the gap and above the vibrations, and the polarisability is by Clausius and Mossotti's relation. A single permittivity is a mean over directions, and the single index and the reflectance follow from the mean electronic permittivity. The principal indices are listed lowest first, and the birefringence is their spread.", "Tensors have x along a and y in the plane of a and b, and a Born tensor is that of the atom at its site's listed position, with a row for each direction of the field. An element's sites are numbered in the structure's order.", "The listed frequencies are harmonic, at Γ and transverse, with each degenerate set given once. Stability away from Γ wasn't calculated.", "The static permittivity is for a cell that keeps its shape, so it leaves out any part from a piezoelectric strain.", "The remaining notes are on the crystal's structure and ground state.", "r²SCAN binds monovalent Cu in oxides too weakly against divalent Cu and the metal, by about 0.1 eV for each Cu atom in our test against measurement. So it makes Cu₂O unstable against CuO and Cu, though the real one is stable.", "r²SCAN puts Cu's and Ag's filled d levels too high, so such a compound's gap is typically 0.8 to 1.5 eV too narrow, and can close."], "caution": "Some of these results are doubtful; see the notes after them.", "values": {"static_permittivity": 13.0, "electronic_permittivity": 4.21, "ionic_permittivity": 8.8, "refractive_index": 2.05, "principal_refractive_indices": [1.925, 2.059, 2.162], "birefringence": 0.237, "reflectance_below_the_gap": 0.119, "electronic_polarisability_Å3_per_formula_unit": 17.1, "static_permittivity_tensor": [[15.6, 0, -2.8], [0, 9.36, 0], [-2.8, 0, 14.0]], "electronic_permittivity_tensor": [[3.95, 0, 0.42], [0, 4.24, 0], [0.42, 0, 4.43]], "born_charges_e": [{"site": "Cu", "mean": 1.23, "tensor": [[1.1, 0, 0.2], [0, 1.22, 0], [0.28, 0, 1.35]]}, {"site": "Sc", "mean": 4.3, "tensor": [[4.03, 0, 0.29], [0, 4.4, 0], [-0.21, 0, 4.48]]}, {"site": "As", "mean": 3.93, "tensor": [[4.17, 0.11, -0.15], [-0.49, 3.68, -0.18], [0.1, -0.41, 3.93]]}, {"site": "O1", "mean": -1.97, "tensor": [[-3.51, 0, 0.68], [0, -1.17, 0], [0.22, 0, -1.24]]}, {"site": "O2", "mean": -1.78, "tensor": [[-1.56, -0.27, -0.68], [-0.25, -1.46, -0.34], [-0.58, -0.61, -2.33]]}, {"site": "O3", "mean": -2.02, "tensor": [[-1.38, 0.35, -0.24], [0.58, -2.75, 1.02], [-0.32, 1.17, -1.94]]}, {"site": "O4", "mean": -1.9, "tensor": [[-2.04, 0.3, 0.49], [0.48, -1.7, -0.71], [0.65, -0.54, -1.96]]}], "infrared_active_frequencies_cm-1": [41, 87, 91, 106, 118, 144, 182, 184, 198, 227, 261, 276, 281, 302, 334, 348, 370, 370, 394, 412, 441, 457, 522, 744, 790, 792, 809, 838, 905, 930], "permittivity_that_each_adds": [2.04, 0.18, 0.09, 0.05, 0.4, 0.09, 0.24, 0.57, 0.03, 1.47, 0.93, 0.33, 0.0, 0.37, 0.13, 0.18, 0.11, 0.01, 0.18, 0.0, 0.16, 0.23, 0.1, 0.23, 0.16, 0.29, 0.0, 0.02, 0.07, 0.12], "other_optical_frequencies_cm-1": [], "highest_polar_longitudinal_frequency_cm-1": 987}, "structure": {"cell": {"a": 6.86, "b": 8.476, "c": 4.922, "beta": 103.93}, "sites": [["Cu", "2a", 0, 0, 0], ["Sc", "2a", 0, 0.6251, 0], ["As", "4c", 0.2104, 0.2865, 0.4104], ["O", "2b", 0, 0.2044, 0.5], ["O", "4c", 0.1155, 0.8075, 0.2853], ["O", "4c", 0.1559, 0.4624, 0.2656], ["O", "4c", 0.246, 0.1485, 0.1795]], "relaxed_in": "r²SCAN", "starting_structure": "a calculated one from the Open Quantum Materials Database"}, "ground_state": {"method": "r²SCAN", "program": "dft", "energy_above_hull_meV_per_atom": 60, "magnetic_order": "none"}, "notes_on_the_results": {"notes": ["The least direct gap is only 0.76 eV in r²SCAN, whose gaps are usually too narrow, so the electronic permittivity and the figures that grow with it may be too large. In our tests r²SCAN's ε∞ was 7% above measurement in GaAs, but 29% in Cu₂O, whose band edge has d states.", "Of the 8.80 that the ions add to the mean permittivity, 2.04 comes from the vibration at 41 cm⁻¹ (kinetic energy 79% Cu and 11% O), 1.47 from that at 227 cm⁻¹ (70% O, 18% As and 11% Sc) and 0.93 from that at 261 cm⁻¹ (46% O, 39% Sc and 13% As). The polar vibrations' mean frequency, weighted by what each adds and taken over inverse squares, is 81 cm⁻¹.", "The lowest optical vibration's kinetic energy is 79% Cu and 11% O, and the highest one's 92% O."]}, "run_times": {"this_property": ["r²SCAN DFPT Γ-point phonons, permittivity and Born charges with their ground state (11 atoms, 288 k-points, further k-points of its own for the field's response): 2.2 min on 16 vCPUs (Intel Xeon)."]}}